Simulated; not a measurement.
{"material": "amorphous Ni₈₃B₁₇", "nominal_atomic_percent": {"B": 17.0, "Ni": 83.0}, "how_its_cells_were_made": "The learned potential PET-MAD-S 1.6 cooled 6 melts of about 100 atoms (starting temperature 2400 to 2600 K) at 65 to 71 K/ps, with its pressure corrected to DFT's, to 45% of their starting temperature, and then to 300 K in a few ps. VASP, in r²SCAN at one k-point, with collinear spin from a ferromagnetic start, then relaxed each glass's atoms and volume at 0 K. So fast a quench leaves more disorder than a real glass has, and the composition may really crystallise or unmix.", "cell": "Number 1 of 6. One cell's values scatter about the glass's.", "atoms_in_the_cell": {"B": 18, "Ni": 86}, "structure": {"method": "A learned potential's quench, relaxed in r²SCAN by VASP.", "cubic_cell_side_angstrom": 10.056, "positions_angstrom": {"B": [[2.83, 1.71, 7.66], [8.9, 6.16, 6.72], [8.78, 2.2, 7.68], [3.58, 2.18, 3.88], [6.84, 8.6, 5.81], [1.4, 6.87, 4.66], [1.78, 8.88, 0.06], [6.29, 1.54, 9.4], [4.84, 4.5, 5.56], [8.96, 4.63, 9.48], [8.42, 1.1, 4.44], [3.79, 2.18, 0.45], [3.57, 9.54, 2.55], [9.63, 8.68, 2.5], [7.43, 6.4, 4.01], [2.47, 4.98, 0.97], [9.04, 1.51, 1.0], [7.86, 9.2, 8.7]], "Ni": [[2.24, 9.69, 6.09], [0.44, 3.24, 5.69], [2.7, 7.23, 6.19], [4.46, 5.25, 1.2], [6.93, 2.21, 3.64], [6.46, 4.15, 6.75], [5.1, 2.49, 5.2], [3.78, 8.85, 0.28], [4.44, 0.27, 4.2], [6.27, 8.13, 3.92], [9.85, 2.68, 9.4], [2.63, 5.7, 3.05], [8.51, 9.16, 4.8], [6.82, 6.55, 5.87], [9.34, 5.9, 0.82], [3.37, 4.05, 9.5], [0.07, 8.02, 0.58], [8.06, 7.5, 2.3], [1.82, 7.66, 8.53], [7.61, 5.69, 8.17], [1.75, 3.51, 7.57], [7.44, 3.36, 8.98], [9.34, 4.14, 7.56], [3.97, 6.66, 9.38], [2.24, 10.0, 8.54], [2.07, 2.14, 9.47], [6.49, 4.51, 4.4], [2.99, 8.27, 4.12], [0.48, 6.9, 2.75], [5.47, 4.95, 8.83], [7.04, 1.57, 1.2], [2.76, 0.75, 1.19], [9.82, 6.51, 8.51], [7.38, 0.01, 3.0], [0.72, 8.79, 4.24], [4.53, 6.34, 4.49], [0.45, 8.14, 6.5], [1.78, 3.11, 3.74], [8.62, 3.5, 1.22], [8.18, 7.98, 7.16], [0.23, 0.94, 5.15], [5.82, 7.38, 0.71], [6.26, 9.56, 7.46], [7.95, 7.56, 9.74], [8.4, 9.56, 0.97], [4.1, 7.49, 2.27], [2.15, 0.72, 3.57], [7.07, 5.34, 0.5], [9.72, 0.54, 2.82], [2.55, 2.02, 5.69], [4.02, 8.61, 7.93], [4.35, 4.04, 3.52], [5.99, 7.39, 8.36], [6.37, 3.81, 2.13], [4.39, 1.07, 9.02], [4.66, 6.02, 6.87], [4.31, 0.69, 6.65], [6.22, 9.6, 9.81], [4.78, 1.77, 2.3], [8.52, 0.35, 6.86], [2.63, 5.56, 7.85], [6.07, 6.08, 2.65], [5.43, 3.08, 0.19], [2.83, 4.66, 5.47], [0.53, 0.4, 0.29], [4.82, 8.45, 5.78], [8.19, 1.0, 9.17], [1.05, 4.76, 9.57], [9.87, 9.14, 8.54], [4.17, 3.33, 7.28], [2.12, 6.83, 0.82], [0.66, 1.35, 7.45], [9.3, 2.88, 3.61], [9.2, 6.94, 4.82], [2.94, 3.29, 1.75], [0.78, 5.72, 6.4], [8.57, 4.74, 5.37], [1.74, 8.87, 2.07], [0.74, 2.28, 1.67], [0.78, 4.56, 1.94], [5.44, 9.48, 1.98], [8.09, 2.52, 5.84], [8.49, 5.15, 2.95], [6.55, 0.49, 5.29], [0.6, 5.05, 4.2], [6.34, 1.86, 7.43]]}}, "density": {"method": "The volume that VASP's r²SCAN gave after the learned potential's quench.", "known_error": "Against 31 measured amorphous metals it was 3% high on average, and its root-mean-square error in a change was 9%.", "g_per_cm3": 8.56}}